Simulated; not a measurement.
{"material": "amorphous As₂₆Se₄₁S₃₃", "nominal_atomic_percent": {"As": 26.0, "S": 33.0, "Se": 41.0}, "how_its_cells_were_made": "A learned potential (a NEP) cooled 6 melts of about 100 atoms (starting temperature 1200 K) at 0.7 K/ps, under 0.3 GPa, and another, PET-MAD, annealed them. VASP, in r²SCAN+rVV10 without spin, then relaxed each glass's atoms and volume at 0 K. The melts were cooled under a load, which was chosen to bring six trial glasses near their measured densities. So fast a quench leaves more disorder than a real glass has, and the composition may really crystallise or unmix.", "cell": "Number 2 of 6. One cell's values scatter about the glass's.", "atoms_in_the_cell": {"As": 26, "S": 33, "Se": 41}, "structure": {"method": "A learned potential's quench, last relaxed in r²SCAN+rVV10 by our DFT code.", "cubic_cell_side_angstrom": 13.996, "positions_angstrom": {"As": [[12.38, 12.16, 13.09], [8.5, 3.6, 9.54], [13.93, 2.68, 10.33], [3.45, 12.27, 7.19], [2.61, 7.78, 4.58], [0.66, 5.89, 7.17], [2.6, 13.7, 1.75], [12.28, 7.92, 9.7], [9.93, 1.65, 3.76], [5.46, 4.51, 12.76], [11.0, 5.12, 7.8], [2.17, 5.84, 12.41], [6.42, 9.07, 8.36], [5.07, 3.97, 8.78], [10.58, 3.87, 0.47], [0.98, 10.55, 11.28], [0.44, 1.74, 3.35], [11.57, 7.23, 2.98], [8.58, 6.01, 12.47], [7.11, 12.33, 7.07], [1.66, 0.33, 9.18], [3.04, 13.14, 12.21], [9.88, 9.17, 7.77], [3.1, 7.85, 9.29], [8.9, 9.96, 0.24], [8.0, 8.05, 3.31]], "S": [[2.04, 9.38, 7.99], [13.55, 1.08, 8.77], [11.14, 0.69, 2.12], [10.52, 1.48, 0.32], [5.6, 1.27, 6.19], [4.38, 12.47, 5.12], [5.85, 9.25, 10.58], [2.47, 0.32, 7.08], [0.16, 3.18, 13.51], [5.21, 1.71, 0.76], [13.14, 4.29, 7.68], [11.36, 3.44, 4.22], [13.45, 12.26, 11.07], [5.68, 2.16, 10.35], [10.34, 13.24, 7.23], [8.73, 9.14, 12.14], [2.99, 11.4, 10.68], [13.21, 0.76, 4.98], [3.5, 4.72, 13.87], [0.38, 0.15, 1.74], [10.13, 6.64, 13.86], [7.44, 10.42, 11.13], [13.2, 9.78, 1.47], [0.4, 9.94, 9.07], [10.33, 12.34, 12.1], [9.14, 12.25, 13.75], [4.74, 7.64, 7.69], [10.29, 2.92, 8.39], [13.19, 6.77, 4.56], [10.91, 9.74, 9.72], [11.07, 11.78, 6.0], [7.44, 1.52, 9.66], [1.73, 6.03, 9.18]], "Se": [[12.3, 9.76, 13.44], [7.09, 4.24, 7.62], [6.3, 0.87, 12.98], [1.03, 6.41, 3.35], [0.02, 12.68, 4.55], [6.65, 3.41, 3.63], [1.89, 3.94, 6.29], [6.54, 10.09, 0.9], [2.13, 8.18, 0.8], [5.15, 5.67, 10.56], [4.02, 4.65, 6.46], [8.96, 12.25, 8.69], [6.55, 6.31, 13.86], [2.11, 11.86, 0.02], [5.4, 12.74, 12.79], [3.1, 1.48, 0.18], [2.33, 2.58, 9.88], [6.25, 6.76, 4.35], [8.94, 3.57, 12.71], [7.68, 0.62, 6.4], [0.51, 6.52, 0.06], [4.29, 10.42, 4.31], [8.43, 11.7, 3.52], [8.26, 7.53, 8.59], [1.97, 9.99, 3.83], [5.45, 1.37, 3.98], [11.58, 9.65, 2.97], [3.12, 8.07, 12.62], [10.9, 5.9, 10.07], [12.46, 4.51, 12.98], [5.39, 12.72, 8.66], [13.26, 11.7, 6.5], [13.87, 1.3, 12.35], [12.83, 3.53, 2.64], [2.77, 1.89, 3.77], [4.34, 7.25, 2.89], [6.68, 12.16, 1.99], [8.29, 2.59, 2.2], [7.54, 9.94, 4.78], [11.95, 7.88, 7.29], [9.8, 6.99, 4.61]]}}, "density": {"method": "The volume that VASP's r²SCAN+rVV10 gave after the learned potential's quench.", "known_error": "It was about 4% under the measured density in 32 chalcogenide glasses and films.", "g_per_cm3": 3.78}, "thermal_conductivity": {"method": "Calculated by the harmonic theory of Allen and Feldman, in r²SCAN+rVV10 without spin, by our plane-wave PAW DFT code. That relaxed the cell's atoms again at its volume, to 0.003 eV/Å, and found its force constants by perturbation theory, at 300 eV and Γ. They were interpolated to 4×4×4 wavevectors. The long-ranged forces of the Born charges are left out in this cell, where the filled and empty levels at that k-point, which may be a defect's, lie within 0.5 eV, and the levels there are smeared by 0.05 eV. A mode's diffusivity sums its couplings to the others by the heat flux, and we gave that sum's delta function a Gaussian's standard deviation of 0.46 meV, which is four spacings of the lower half of the modes. The modes have Bose–Einstein statistics, and the structure is frozen at every temperature. Anharmonicity, the long free paths of sound waves, any electrons' heat and a film's interfaces are left out.", "known_error": "It usually reads low, and it failed its check on changes. For about 35 chalcogenide glasses and films at room temperature, it gave a median of about 0.75 of the measured value, and 0.6 to 1.15 for eight in ten. Most bulk selenides read about 0.7, as did Ge₂Sb₂Te₅, the best-measured film, while one laboratory's films and two Te-rich glasses mostly read high. It followed the changes among bulk Ge–Ga–Se glasses, but among like tellurides it did worse than assuming none. Other temperatures are unchecked, and many such glasses soften or crystallise below 600 K.", "at_300_k_w_per_m_k": 0.161, "along_x_y_and_z_at_300_k_w_per_m_k": [0.232, 0.125, 0.124], "by_temperature_w_per_m_k": {"100 K": 0.145, "150 K": 0.154, "200 K": 0.158, "250 K": 0.159, "300 K": 0.161, "400 K": 0.162, "500 K": 0.162, "600 K": 0.162}}, "run_times": ["r²SCAN+rVV10 relaxation, perturbation theory and Allen–Feldman sums in our DFT code (100 atoms): 685 s on 16 vCPUs (AMD EPYC)."]}